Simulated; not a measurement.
{"formula": "Ca6Au2NS", "space_group": "P2_1/c", "property": "relaxed structure and formation energy", "method": {"name": "r²SCAN+rVV10", "program": "dft"}, "notes": ["A learned potential took the relaxation's first steps, and DFT finished it. No distortion of lower symmetry was looked for, except any that an order of spins or orbitals brings, so the crystal may be unstable against one.", "The values with spin–orbit coupling rest on a further run, with no atom moved. All the others leave it out.", "The hull is built from a list of measured and predicted phases of these elements, in the same method. Most of those were relaxed by a learned potential and then loosely by DFT, which in a few left the potential's cell as it was.", "In our tests the cohesive energies of 22 transition metals missed by 0.4 eV per atom on average, and a compound carries its elements' errors in proportion.", "The states at the Fermi level are averaged over about 0.1 eV.", "A label such as Ca1 counts that element's sites, in the structure's order.", "Our list of phases has no other structure of this formula, so none was compared."], "structure": {"cell": {"a": 6.841, "b": 7.308, "c": 11.989, "beta": 124.16}, "sites": [["Ca", "4e", 0.1385, 0.0247, 0.233], ["Ca", "4e", 0.2248, 0.7159, 0.049], ["Ca", "4e", 0.3362, 0.1812, 0.0467], ["Au", "4e", 0.2768, 0.0724, 0.7498], ["N", "2a", 0, 0, 0], ["S", "2d", 0.5, 0, 0.5]], "relaxed_in": "r²SCAN+rVV10", "before_relaxation": {"source": "a calculated one from the Alexandria database", "space_group": "P2_1/c", "cell": {"a": 6.928, "b": 7.388, "c": 12.127, "beta": 124.23}, "sites": [["Ca", "4e", 0.1398, 0.0237, 0.233], ["Ca", "4e", 0.225, 0.7163, 0.0483], ["Ca", "4e", 0.3351, 0.1814, 0.0464], ["Au", "4e", 0.2765, 0.0727, 0.7497], ["N", "2a", 0, 0, 0], ["S", "2d", 0.5, 0, 0.5]]}}, "values": {"formation_energy_eV_per_atom": -1.032, "energy_above_hull_meV_per_atom": 100, "cohesive_energy_eV_per_atom": 3.91, "band_gap_eV": 0.0, "states_at_fermi_level_per_eV_per_atom": 0.63, "unenhanced_sommerfeld_coefficient_mJ_per_K2_per_mol_of_atoms": 1.48, "density_g_per_cm3": 4.56, "volume_Å3_per_atom": 24.8, "magnetic_order": "none", "formation_energy_with_spin_orbit_eV_per_atom": -1.041, "band_gap_with_spin_orbit_eV": 0.0, "states_at_fermi_level_with_spin_orbit_per_eV_per_atom": 0.7, "dimensions_of_bonding": 3, "is_polar": false, "nearest_neighbours_Å": {"Ca–N": 2.4, "Ca–S": 2.74, "Ca–Au": 3.02}, "neighbours": {"Ca1": "1 N at 2.40 Å, 1 S at 2.74 Å and 2 Au at 3.05 and 3.06 Å", "Ca2": "1 N at 2.45 Å, 1 S at 2.76 Å, 3 Au (1 at 3.07, 1 at 3.26 and 1 at 3.45 Å) and 4 Ca (1 at 3.42, 2 at 3.43 and 1 at 3.49 Å)", "Ca3": "1 N at 2.43 Å, 1 S at 2.78 Å, 3 Au (1 at 3.02, 1 at 3.23 and 1 at 3.44 Å) and 4 Ca at 3.39 to 3.49 Å", "Au": "8 Ca at 3.02 to 3.45 Å", "N": "6 Ca (2 at 2.40, 2 at 2.43 and 2 at 2.45 Å) [NCa₆ octahedron]", "S": "6 Ca (2 at 2.74, 2 at 2.76 and 2 at 2.78 Å) [SCa₆ octahedron]"}, "lowest_mixture_of_other_formulas": [{"formula": "Ca3Au2", "space_group": "R-3", "share_of_atoms": 0.5, "formation_energy_eV_per_atom": -0.712, "structure_is_by_analogy": true}, {"formula": "Ca2N", "space_group": "R-3m", "share_of_atoms": 0.3, "formation_energy_eV_per_atom": -0.931, "structure_is_from": "the Materials Project"}, {"formula": "CaS", "space_group": "Fm-3m", "share_of_atoms": 0.2, "formation_energy_eV_per_atom": -2.485, "structure_is_from": "the Materials Project"}], "energy_above_that_mixture_meV_per_atom": 100}, "notes_on_the_results": {"notes": ["The formation energy is relative to fcc Ca, fcc Au, N₂ molecules and orthorhombic S₈.", "The relaxation ended with a net 0.12 μB in its cell of 20 atoms, which counts as only a trace, so the final run had no spin."], "on_the_method": {"known_error": "On compounds with a large volume per atom in our tests, it missed measured formation enthalpies by 0.06 eV per atom and volumes by 1.7% on average. Its competing phases and elements may have used any of our builds. Put on one zero, their energies agreed within 0.13 meV per atom in nine of ten, but about one magnetic run in fifty ended in another state."}}, "run_times": {"relaxation_and_ground_state": ["The learned potential PET-MAD, first guess at the structure, which DFT may not use (20 atoms): 11 s on 4 vCPUs (Intel Xeon).", "r²SCAN+rVV10 single point, 4 runs (20 atoms): from 10 s (72 k-points, light settings) to 44 s (72 k-points, spin-polarised, light settings) on 16 vCPUs, summing to 1.8 min.", "r²SCAN+rVV10 relaxation (20 atoms, 72 k-points, spin-polarised, 5 steps): 3.5 min on 16 vCPUs (Intel Xeon).", "r²SCAN+rVV10 single point with band energies (20 atoms, 96 k-points, bands at 160 k-points): 23 s on 16 vCPUs (Intel Xeon).", "r²SCAN+rVV10 single point with density of states (20 atoms, 40 k-points, 320-point k-mesh for the density of states): 44 s on 16 vCPUs (Intel Xeon).", "r²SCAN+rVV10+SOC single point with density of states (20 atoms, 40 k-points, 320-point k-mesh for the density of states): 2.4 min on 16 vCPUs (Intel Xeon).", "Together these used 2.4 vCPU-hours."]}}